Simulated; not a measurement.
{"formula": "SrBi3O4Cl3", "space_group": "I4mm", "property": "relaxed structure and formation energy", "method": {"name": "r²SCAN+rVV10", "program": "dft", "known_error": "On layered crystals in our tests, it missed measured formation enthalpies by 0.08 eV per atom and volumes by 1.9% on average. Its competing phases and elements may have used any of our builds. Put on one zero, their energies agreed within 0.13 meV per atom in nine of ten, but about one magnetic run in fifty ended in another state."}, "notes": ["A learned potential took the relaxation's first steps, and DFT finished it. No distortion of lower symmetry was looked for, except any that an order of spins or orbitals brings, so the crystal may be unstable against one.", "The values with spin–orbit coupling rest on a further run, with no atom moved. All the others leave it out. In our tests on four compounds of Pb, formation energies lay 0.12 eV per atom below measured enthalpies on average without the coupling, and 0.03 below with it.", "The hull is built from a list of measured and predicted phases of these elements, in the same method. Most of those were relaxed by a learned potential and then loosely by DFT, which in a few left the potential's cell as it was.", "Without spin–orbit coupling, which lowers free atoms of Tl, Pb, Bi and Po, the cohesive energy is too high.", "A label such as Bi1 counts that element's sites, in the structure's order.", "Our list of phases has no other structure of this formula, so none was compared.", "With spin–orbit coupling a gap in r²SCAN+rVV10 is usually too narrow, so it needn't be nearer the real one than the gap without."], "caution": "Some of these results are doubtful; see the notes after them.", "structure": {"cell": {"a": 3.923, "c": 26.856}, "sites": [["Sr", "2a", 0, 0, 0], ["Bi", "2a", 0, 0, 0.2617], ["Bi", "2a", 0, 0, 0.4076], ["Bi", "2a", 0, 0, 0.6693], ["O", "4b", 0, 0.5, 0.2176], ["O", "4b", 0, 0.5, 0.4438], ["Cl", "2a", 0, 0, 0.1251], ["Cl", "2a", 0, 0, 0.5485], ["Cl", "2a", 0, 0, 0.8173]], "relaxed_in": "r²SCAN+rVV10", "before_relaxation": {"source": "a calculated one from the Materials Project", "space_group": "I4mm", "cell": {"a": 3.977, "c": 27.665}, "sites": [["Sr", "2a", 0, 0, 0], ["Bi", "2a", 0, 0, 0.263], ["Bi", "2a", 0, 0, 0.4091], ["Bi", "2a", 0, 0, 0.6719], ["O", "4b", 0, 0.5, 0.2196], ["O", "4b", 0, 0.5, 0.445], ["Cl", "2a", 0, 0, 0.1287], ["Cl", "2a", 0, 0, 0.5507], ["Cl", "2a", 0, 0, 0.8182]]}}, "values": {"formation_energy_eV_per_atom": -1.843, "energy_above_hull_meV_per_atom": 23, "cohesive_energy_eV_per_atom": 4.11, "band_gap_eV": 0.84, "gap_is_direct": false, "least_direct_gap_eV": 1.53, "density_g_per_cm3": 7.11, "volume_Å3_per_atom": 18.79, "magnetic_order": "none", "formation_energy_with_spin_orbit_eV_per_atom": -1.721, "band_gap_with_spin_orbit_eV": 0.66, "least_direct_gap_with_spin_orbit_eV": 1.3, "dimensions_of_bonding": 2, "is_polar": true, "nearest_neighbours_Å": {"Bi–O": 2.19, "Sr–O": 2.47, "Bi–Cl": 3.02, "Sr–Cl": 3.06}, "neighbours": {"Sr": "4 O at 2.47 Å and 5 Cl (4 at 3.06 and 1 at 3.36 Å)", "Bi1": "4 O at 2.29 Å and 4 Cl at 3.15 Å [1 more Cl at 3.67 Å]", "Bi2": "4 O at 2.19 Å and 5 Cl (4 at 3.69 and 1 at 3.78 Å)", "Bi3": "4 O at 2.35 Å and 5 Cl (4 at 3.02 and 1 at 3.24 Å)", "O1": "4 Bi (2 at 2.29 and 2 at 2.35 Å)", "O2": "2 Bi at 2.19 Å (127° apart) and 2 Sr at 2.47 Å", "Cl1": "4 Bi at 3.02 Å and 1 Sr at 3.36 Å", "Cl2": "4 Sr at 3.06 Å and 1 Bi at 3.24 Å", "Cl3": "8 Bi (4 at 3.15 and 4 at 3.69 Å)"}, "shortest_distances_of_other_pairs_Å": {"Sr–Bi": 3.72, "Bi–Bi": 3.72, "Sr–Sr": 3.92}, "lowest_mixture_of_other_formulas": [{"formula": "BiOCl", "space_group": "P4/nmm", "share_of_atoms": 0.545, "formation_energy_eV_per_atom": -1.504, "structure_is_from": "the Materials Project"}, {"formula": "SrBiO2Cl", "space_group": "Cmcm", "share_of_atoms": 0.455, "formation_energy_eV_per_atom": -2.299, "structure_is_from": "the Materials Project"}], "energy_above_that_mixture_meV_per_atom": 23}, "notes_on_the_results": {"notes": ["Through its 4 O and 5 Cl, Sr shares faces with 4 Sr and 4 Bi, edges with 4 Bi, and corners with 4 Sr. Through its 4 O and 4 Cl, Bi1 shares faces with 5 Bi, edges with 8 Bi, and corners with 8 Bi. Through its 4 O and 5 Cl, Bi2 shares faces with 4 Sr and 5 Bi, edges with 4 Bi, and corners with 9 Bi. Through its 4 O and 5 Cl, Bi3 shares faces with 4 Bi, edges with 4 Sr and 4 Bi, and corners with 5 Bi.", "The strongest bonds, judged by their lengths, form layers, and the shortest contact between those is Bi–Cl at 3.69 Å.", "The formation energy is relative to fcc Sr (ferromagnetic in r²SCAN+rVV10, unlike the real metal; the moments lower that metal by about 8 meV per Sr atom), rhombohedral Bi, O₂ molecules and Cl₂ molecules.", "No moments survive from a start with parallel spins.", "The band gap is indirect, from the zone-boundary point k = (0.5, 0.5, 0) to the zone-boundary point k = (0, 0, 1). The least direct gap lies at a point near k = (0.02, 0, 0.99). Here k is in the reciprocal axes of the conventional cell.", "At its size, the gap in r²SCAN+rVV10 is typically 20 to 40% too narrow, by our tests, and can be under half the real one."]}, "run_times": {"relaxation_and_ground_state": ["r²SCAN+rVV10 single point, 2 runs (11 atoms): 15 s (81 k-points) and 19 s (49 k-points, spin-polarised) on 4 vCPUs (Intel Xeon).", "r²SCAN+rVV10 relaxation (11 atoms, 49 k-points, 9 steps): 12 s on 4 vCPUs (AMD EPYC).", "r²SCAN+rVV10 relaxation, 2 runs (11 atoms, 2 steps): 10 s (200 k-points) and 13 s (128 k-points) on 16 vCPUs (Intel Xeon).", "r²SCAN+rVV10 single point with band energies (11 atoms, 128 k-points, bands at 91 k-points): 12 s on 16 vCPUs (Intel Xeon).", "r²SCAN+rVV10 single point with band energies, 3 runs (11 atoms, 128 k-points): from 8 s (bands at 21 k-points) to 26 s (bands at 26 k-points) on 4 vCPUs, summing to 58 s.", "r²SCAN+rVV10+SOC single point with band energies, 2 runs (11 atoms, 81 k-points): 11 s (bands at 9 k-points) and 30 s (with a search for the band edges over many further k-points) on 16 vCPUs (Intel Xeon).", "Together these used 27 vCPU-minutes."]}}